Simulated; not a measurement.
{"formula": "Li2UN2", "space_group": "P-3m1", "property": "band gap", "method": {"name": "HSE06, without phonons or spin–orbit coupling", "program": "dft", "known_error": "We have no test on such magnets, and in our tests on four magnetic dioxides of actinides HSE06 missed the measured gap by 0.3 eV on average."}, "notes": ["Whether the gap is direct is judged in the zone of the magnetic cell, which is twice as large as the crystal's primitive cell and folds its bands.", "HSE06 with spin–orbit coupling isn't set up here for magnets.", "Spin–orbit coupling, which is left out, splits a partly filled f shell, and may change this gap markedly.", "The remaining notes are on the crystal's structure and ground state.", "A partly filled 5f shell has several states in r²SCAN, and a calculation can end in one that is up to 0.1 eV per atom above the lowest, with another gap and another ranking of the magnetic orders. In our tests, r²SCAN's volumes for metals with moments on uranium ran from 4% too small to 7% too large. In our tests against measurement, r²SCAN bound U₂N₃ too strongly, by 0.12 to 0.15 eV per atom, though it had UN's formation energy right.", "DFT can miss strong correlation in the 5f bands of uranium, so the real states at the Fermi level may be quite different.", "r²SCAN can give a metal moments that are too large, or that the real one lacks, and can choose the wrong order."], "caution": "The crystal's structure or ground state is in some doubt; see the notes after the results.", "structure": {"cell": {"a": 3.507, "c": 5.509}, "sites": [["Li", "2d", "1/3", "2/3", 0.3959], ["U", "1a", 0, 0, 0], ["N", "2d", "1/3", "2/3", 0.772]], "relaxed_in": "r²SCAN", "starting_structure": "a calculated one from the Materials Project"}, "values": {"band_gap_eV": 1.62, "gap_type": "indirect", "least_direct_gap_eV": 2.03, "band_gap_with_spin_orbit_eV": null}, "ground_state": {"method": "r²SCAN", "program": "dft", "energy_above_hull_meV_per_atom": 42, "band_gap_eV": 0.0, "band_gap_with_spin_orbit_eV": 0.0, "magnetic_order": "antiferromagnetic", "kind_of_order_is_decided_in_this_method": false}, "notes_on_the_results": {"notes": ["The structure was relaxed as a metal's, since r²SCAN leaves it no gap.", "The remaining notes are on the crystal's structure and ground state.", "The crystal's relaxation began in space group P-3 with 15 atoms in the primitive cell, and ended within 0.03 Å of the higher symmetry of space group P-3m1.", "The ground state's moments on uranium are the spins alone, without the orbital moments that spin–orbit coupling brings. The real moments on uranium, and their order, may be quite different, and in many such metals they vanish.", "The magnetic order is undecided, since the lowest states are too close to rank with confidence."]}, "run_times": {"this_property": ["HSE06 single point with band energies, 2 runs (10 atoms, 144 k-points, bands at 3 k-points, spin-polarised): 3.6 to 32 min each on 16 vCPUs (AMD EPYC).", "PBEsol+U single point, 8 runs (10 atoms, 36 k-points, spin-polarised): 9 to 44 s each on 4 vCPUs (AMD EPYC), summing to 3.1 min.", "PBEsol+U search for the lowest filling of the orbitals (10 atoms, 36 k-points, spin-polarised, light settings): 1.9 min on 4 vCPUs (AMD EPYC).", "Together these used 9.8 vCPU-hours."]}}